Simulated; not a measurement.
{"formula": "Hg2SiO4", "space_group": "Fddd", "property": "refractive index and optical absorption", "method": {"name": "r²SCAN+rVV10 by independent particles, moved to HSE06's gap, without excitons, local fields, phonons or spin–orbit coupling", "program": "dft", "known_error": "In our tests on 54 crystals with direct gaps over 1.2 eV, it missed the refractive index measured below the gap by 3% on average, while Abbe numbers were about a quarter too high, and absorption near the edge was often only half the measured."}, "notes": ["If p, d or f levels of Hg form a band edge, spin–orbit coupling mixes them, which can brighten a weak or forbidden transition, though not one that parity forbids, and can shrink the spread between polarisations.", "The onsets share the error of HSE06's gap. In our tests on 150 semiconductors to which it gave 1 to 4 eV, HSE06 missed the measured gap by 0.3 eV on average, and was up to about 1 eV too narrow in ionic ones.", "The remaining notes are on the crystal's structure and ground state.", "The gap in r²SCAN+rVV10 is typically 20 to 30% too narrow, by our tests."], "structure": {"origin_choice": 2, "cell": {"a": 6.513, "b": 10.527, "c": 11.255}, "sites": [["Hg", "16f", 0.125, 0.4463, 0.125], ["Si", "8a", 0.125, 0.125, 0.125], ["O", "32h", 0.0141, 0.2788, 0.4559]], "relaxed_in": "r²SCAN+rVV10", "starting_structure": "a calculated one from the Materials Project"}, "values": {"refractive_index_at_long_wavelengths": 1.99, "electronic_permittivity": 3.95, "refractive_index_at_589_nm": 2.04, "refractive_index_at_589_nm_by_polarisation": {"along a": 1.98, "along b": 1.96, "along c": 2.16}, "birefringence_at_long_wavelengths": 0.186, "birefringence_at_589_nm": 0.197, "abbe_number": 27, "onset_of_direct_absorption_at_1_per_μm_eV": 3.64, "onset_above_band_gap_eV": 0.73, "onset_of_direct_absorption_at_10_per_μm_eV": 4.85, "direct_absorption_at_589_nm_per_μm": 0, "efficiency_of_an_ideal_solar_cell_0.5_μm_thick_by_direct_absorption_percent": 0.8}, "measured": ["Measured on Hg2SiO4 (phase not stated): refractive index 1.95 (at 589 nm, greatest principal value).", "Measured on Hg2SiO4 (phase not stated): refractive index 1.89 (at 589 nm, middle principal value)."], "ground_state": {"method": "r²SCAN+rVV10", "program": "dft", "energy_above_hull_meV_per_atom": 11, "magnetic_order": "none"}, "notes_on_the_results": {"notes": ["Every transition is moved up by 1.08 eV, which makes the least direct gap 2.91 eV, as in HSE06. That is also its band gap.", "The transition across r²SCAN+rVV10's least direct gap, at Γ, is forbidden or nearly so: its Kane energy 2|p|²/m is under 0.01 eV. The first transition at that point whose mean Kane energy is 1 eV or more lies 1.65 eV higher.", "Direct absorption that is under 1 per μm, but can still matter in a thick piece, begins at the least direct gap of 2.91 eV.", "Some polarisation reaches 1 per μm at 3.59 eV, and at 4.37 eV all of them do, a spread of 0.78 eV. By axis, it is first reached at 3.71 eV along a, 3.59 eV along b and 4.37 eV along c.", "Up to 10 eV, the mean ε₂, smoothed by 0.1 eV, has peaks of 3.5 at 6.2 eV and 4.0 at 8.9 eV.", "Sunlight (AM1.5G) offers 2.4 mA/cm² above the band gap of 2.91 eV, of which a film 500 nm thick on a mirror, with no reflection at its front, absorbs 0.3. With only the radiative loss of a perfect absorber with that gap, a film's efficiency would be 0.8%."]}, "run_times": {"this_property": ["HSE06 single point with band energies (14 atoms, 45 k-points, bands at 5 k-points): 17 s on 16 vCPUs (AMD EPYC).", "r²SCAN+rVV10 single point with independent-particle optics (14 atoms, 105 k-points, 110 bands, k·p interpolation between the k-points): 60 s on 4 vCPUs (Intel Xeon).", "r²SCAN+rVV10 single point with independent-particle optics (14 atoms, 105 k-points, 1 k-point for the optics, 21 empty bands): 25 s on 4 vCPUs (Intel Xeon).", "Together these used 10 vCPU-minutes."]}}